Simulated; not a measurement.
{"formula": "Ti3Zn2", "space_group": "I4/mmm", "property": "optical response and colour of a metal", "method": {"name": "r²SCAN", "program": "dft", "known_error": "In our tests on 21 metals, its reflectance near 633 nm missed the measured one by 4 percentage points in the median, but by 19 to 28 in copper, TiN and AuAl₂, and in an earlier test by 38 in VN."}, "notes": ["The spectrum is that of independent particles, without local fields or spin–orbit coupling. The free electrons' damping isn't calculated, but taken as 0.1 eV. The transitions between bands are smeared by 0.1 eV, and their lifetimes, which would smooth peaks and dips, are left out.", "A reflectance is a flat surface's at normal incidence, and the colour is that of its mirror reflection in daylight. They and ε are means over polarisations. The film is free-standing and has that mean ε, and the sunlight is AM1.5G. The sphere is far smaller than the wavelength, and a value for a range is a mean over photon energy.", "These are the figures of the magnetic order that is given, and can change much with that order. The plasma energy and colour can be far off if the moments are false.", "The lowest plasmon is taken as the first energy at which ε₁ rises through zero with an ε₂ under 2, or under 5 if that zero is sharp. The strongest peak of energy loss can lie far higher. Over 8 eV ε₁ often grazes zero, so the plasmon can be many eV wide, and another zero could have counted. Its energy hasn't been tested against measurement.", "The remaining notes are on the crystal's structure and ground state.", "r²SCAN can give a metal moments that are too large, or that the real one lacks, and can choose the wrong order."], "caution": "The crystal's structure or ground state is in some doubt; see the notes after the results.", "values": {"unscreened_plasma_energy_of_free_electrons_eV": 3.69, "least_unscreened_plasma_energy_over_polarisations_eV": 2.37, "polarisation_of_plasmon_and_onset": "across c", "lowest_plasmon_eV": 15.49, "interband_onset_eV": null, "reflectance_percent": {"450 nm": 49, "550 nm": 56, "633 nm": 57, "650 nm": 57}, "permittivity_at_633_nm": {"ε1": -0.97, "ε2": 22}, "interband_ε2": {"0.5 eV": 45, "0.75 eV": 34, "1 eV": 37, "1.25 eV": 34, "1.5 eV": 29, "2 eV": 22, "3 eV": 14, "5 eV": 6.0}, "plasmonic_quality_−ε1/ε2_at_633_nm": 0.04, "colour_CIELAB": {"L*": 79, "a*": 0, "b*": 5, "C*": 5}, "sunlight_absorbed_by_an_opaque_piece_percent": 42, "daylight_through_a_10_nm_film_percent": 23, "width_of_hyperbolic_range_eV": 0.0, "absorption_of_a_small_sphere_in_water_um2_per_um3": {"400 to 700 nm": 15, "700 to 1350 nm": 4.7}, "mean_interband_ε2_from_800_to_2500_nm": 35}, "structure": {"cell": {"a": 2.869, "c": 19.162}, "sites": [["Ti", "2a", 0, 0, 0], ["Ti", "4e", 0, 0, 0.1984], ["Zn", "4e", 0, 0, 0.4019]], "relaxed_in": "r²SCAN", "starting_structure": "a calculated one from the Open Quantum Materials Database"}, "ground_state": {"method": "r²SCAN", "program": "dft", "energy_above_hull_meV_per_atom": 3, "magnetic_order": "ferromagnetic", "kind_of_order_is_decided_in_this_method": false}, "notes_on_the_results": {"notes": ["The free electrons' plasma energy is 3.69 eV (4.2 across c and 2.4 along c). The plasmon is given for light polarised across c, where the crystal conducts best. That polarisation's ε₁ first rises through zero at 0.87 eV, but with an ε₂ of 31 that is too damped to count as a plasmon. The lowest zero that is sharp, or has little loss, is the plasmon at 15.49 eV.", "Up to 8 eV, the mean ε₂ of the transitions between bands has a local peak of 10 at 6.1 eV. For light polarised across c, the ε₂ of the transitions between bands is already over 1 at 0.3 eV, the lowest energy that is looked at, so no onset is given. A clear window, in which it stays under 1 just above the plasmon, is looked for only where the plasmon lies under 5 eV.", "At 633 nm, by axis, ε is 1.5 + 23i across c and −5.9 + 20i along c. Depending on the polarisation, it reflects 55% across c and 60% along c, a contrast of 5 points.", "Between 0.5 and 5 eV, a small sphere of it in water absorbs with its most prominent peak at 4.62 eV, where its cross-section for each volume is 78 μm² per μm³ and ε is −2.0 + 5.5i for the polarisation that absorbs most. The sphere's plasmon needs ε₁ near −3.5 and a small ε₂.", "From 1.30 eV to 2.13 eV, ε₁ is negative for one polarisation and positive for another, and that is the widest of several such stretches. But to count as hyperbolic it has to be larger in size than ε₂ in both, and no such range is 0.05 eV wide. Within that stretch it comes nearest at 1.68 eV, where ε is 3.5 + 24i across c and −10 + 25i along c.", "The remaining notes are on the crystal's structure and ground state.", "The magnetic order is undecided, since the lowest states are too close to rank with confidence."]}, "run_times": {"this_property": ["r²SCAN single point with independent-particle optics (5 atoms, 1,600 k-points, 40 empty bands, k·p interpolation between the k-points, spin-polarised): 9.5 min on 4 vCPUs (AMD EPYC)."]}}